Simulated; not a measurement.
{"material": "amorphous SiO₂/largely crystalline HfO₂ with an oxide layer of 75% Ba and 25% Tb", "family": "dipole layers between amorphous silica and largely crystalline hafnia", "design": {"dopant": "Tb", "codopant": "Ba", "share": 75}, "added_cations_1e14_per_cm2": {"Ba": 5.44, "Tb": 1.81}, "method": "Learned potentials made this structure. NEP89 quenched the two films, and PET-MAD relaxed them, and then, with every mass set to 25 u, melted the middle of the stack at 5000 K, held it at 3200 K for 4.5 ps, cooled it to 1400 K in 9 ps and then to 100 K, and relaxed it. r²SCAN in our DFT code at 500 eV (PAW, Γ point, dipole correction) then relaxed it for up to 12 steps, towards 0.12 eV/Å. Atoms tagged 0 stayed where the potentials put them, and those tagged 2 moved as one body. The undoped stacks' and crystalline oxides' values were calculated beforehand in our DFT code, with the same PAW files. A threshold shift is the vacuum step of a blank, which is the same stack with a layer of HfO₂, less this stack's. The learned potential is poor for open 4f shells, so it melted Y in place of Tb, and only the DFT relaxation tells the two apart. There Tb is trivalent, with its 4f electrons held in the core, so their levels are left out of the gap.", "check_against_measurements": "This method missed its check: for six elements, differences between mean shifts were 0.32 V off, where 0.25 was allowed and predicting no change gives 0.44. That supports a large change's direction, and not its size. The other quantities are unchecked. No measured shift was compared for Ba. No measured shift was compared for Tb.", "limits": "There is no silicon channel, gate metal or fixed charge, and the layer was put at the interface by hand. The potentials have no explicit long-range electrostatics. PET-MAD's energies favour large dipoles more than r²SCAN's do, so it probably exaggerates differences between layers. The slab's free faces can set its gap. The melt's height is fixed by an assumed volume for each oxide, which the added thickness mostly repeats.", "note": "This is one small glass. Its step scatters from glass to glass by 0.6 to 1.2 V, depending on the layer, so only the mean of many is a prediction. A state's shares are as our DFT code divides it among the atoms, and another division would give other shares.", "caution": "Some of these results are doubtful; see the notes after them.", "zero_of_the_shifts": "The blank only adds HfO₂ to HfO₂, which should shift nothing, yet its vacuum step lies 0.26 ± 0.05 V from that of the stack with no layer, for an unknown cause. So the zero of these shifts is unsure by about that much, and those from the blank were mostly more negative than the measured ones.", "threshold_shift_of_all_cells_V": {"mean": -1.059, "standard_error": 0.084, "cells": 127, "mean_from_the_stack_with_no_layer": -0.798}, "r2SCAN": {"vacuum_step_hafnia_less_silica_eV": 0.33, "slab_gap_eV": 3.899, "highest_filled_state_shares": {"Si": 0.0, "O": 0.95, "Hf": 0.05, "Ba": 0.0, "Tb": 0.0}, "lowest_empty_state_shares": {"Si": 0.29, "O": 0.68, "Hf": 0.0, "Ba": 0.02, "Tb": 0.0}, "threshold_shift_V": -1.956, "largest_force_left_eV_per_angstrom": 0.08, "dopants": {"Ba": {"effective_coordination_number": 5.54, "oxygen_bond_angstrom": 2.737, "share_of_its_oxygens_on_Si": 0.67, "share_of_its_oxygens_on_Hf": 0.46}, "Tb": {"effective_coordination_number": 5.85, "oxygen_bond_angstrom": 2.265, "share_of_its_oxygens_on_Si": 0.17, "share_of_its_oxygens_on_Hf": 0.92}}, "Si_O_Si_bridges": 42, "oxygens_on_one_Si": 12, "O_O_bonds": 0}, "structure_from_the_learned_potentials": {"cell_angstrom": [10.5, 10.5, 30.0], "elements": "Si Si O O Si O O Si O Si Si Si O O O O Si Si O O O O Si O O O O O Si O Si O O O O O Si O Si O Si O O O O O O O O O Si O Si Si Si Si O Si O O O O O Si Si O O O O O O Si O O O O O O Hf O O O O O Hf O O Hf O Hf O O Hf O O O Hf Hf O Hf Hf O O Hf O O O O Hf Hf O Hf Hf Hf O O O O Hf O O O O O O O Hf O Hf Hf O O Hf O O O O Hf Hf Hf O Hf O O O Ba Tb O Ba O Tb O Ba O O O Ba O O Ba Ba", "tags": "10011110111001011101001010100101101010011100011111101000111000010011101011221221211222222111112112122221121222212121111222111111212221212121112211111111111111111", "positions_angstrom": [[8.666, 5.866, 14.101], [10.06, 7.42, 6.572], [2.42, 7.739, 7.71], [3.877, 8.151, 10.026], [10.395, 1.11, 13.218], [0.264, 3.252, 9.655], [6.466, 7.817, 11.111], [6.4, 3.985, 7.118], [6.296, 0.49, 11.209], [2.541, 1.895, 12.183], [2.513, 2.503, 16.99], [7.18, 6.887, 6.266], [9.618, 8.591, 7.624], [4.044, 1.306, 12.544], [2.889, 2.609, 8.635], [0.704, 9.562, 10.272], [9.507, 2.546, 10.506], [7.636, 4.829, 9.836], [6.654, 5.325, 6.176], [8.154, 6.318, 12.592], [2.307, 5.9, 5.915], [6.117, 7.909, 5.535], [4.912, 4.902, 11.513], [0.992, 3.598, 7.109], [3.996, 4.291, 10.297], [8.722, 7.001, 5.706], [9.144, 8.316, 11.309], [6.251, 1.048, 8.682], [8.091, 9.01, 7.989], [6.298, 5.013, 10.672], [3.432, 8.661, 8.561], [2.174, 1.127, 10.772], [1.092, 7.759, 12.241], [0.709, 1.144, 8.556], [8.599, 3.864, 10.72], [4.889, 4.062, 7.688], [7.969, 7.232, 11.267], [2.571, 5.163, 8.389], [4.986, 8.916, 6.16], [5.169, 7.773, 20.458], [1.611, 0.2, 9.568], [10.257, 10.024, 12.796], [0.806, 8.001, 5.668], [0.138, 6.085, 7.333], [6.625, 2.439, 6.537], [6.125, 0.37, 13.82], [8.544, 1.415, 9.904], [8.237, 7.067, 15.157], [10.014, 2.08, 11.953], [8.377, 6.277, 9.977], [4.846, 7.918, 11.315], [2.778, 10.134, 8.553], [0.135, 8.88, 11.668], [1.266, 2.675, 8.443], [3.678, 4.028, 8.755], [6.469, 0.862, 7.058], [4.378, 6.454, 11.867], [5.28, 0.214, 12.488], [3.731, 1.578, 16.353], [7.447, 4.266, 8.318], [7.717, 10.283, 7.001], [4.834, 8.659, 7.766], [3.55, 8.438, 5.474], [7.19, 0.503, 9.883], [1.484, 5.181, 7.163], [7.299, 7.582, 7.751], [2.231, 3.452, 12.26], [7.74, 9.532, 9.464], [9.616, 1.325, 14.575], [5.354, 0.035, 6.133], [4.622, 9.201, 12.293], [2.321, 7.546, 6.096], [1.814, 7.577, 16.48], [2.855, 2.551, 18.616], [3.79, 4.36, 24.475], [6.235, 7.855, 24.523], [7.808, 0.917, 20.872], [6.555, 6.103, 22.711], [7.672, 0.855, 22.991], [10.412, 0.797, 20.453], [3.834, 6.1, 22.515], [7.96, 7.965, 20.879], [4.232, 9.179, 16.025], [9.089, 9.602, 22.514], [7.672, 4.354, 22.997], [9.043, 7.855, 24.472], [3.789, 0.856, 24.466], [2.423, 7.852, 22.993], [6.23, 0.85, 24.516], [7.108, 0.933, 18.958], [2.237, 3.864, 16.228], [5.636, 2.36, 19.3], [9.481, 9.358, 20.334], [10.436, 4.141, 20.212], [9.036, 0.857, 24.467], [4.947, 5.898, 15.619], [6.773, 5.983, 16.287], [10.337, 6.102, 24.1], [8.095, 9.543, 18.847], [2.424, 4.354, 22.997], [5.088, 9.6, 24.094], [6.554, 2.605, 22.709], [1.309, 9.603, 22.713], [6.517, 4.383, 19.198], [3.114, 9.7, 18.545], [6.234, 4.35, 24.526], [7.696, 4.72, 14.758], [9.082, 2.608, 22.515], [5.086, 6.101, 24.102], [2.42, 0.855, 22.995], [3.833, 2.611, 22.516], [9.396, 5.844, 20.194], [7.675, 7.852, 22.996], [3.867, 2.818, 20.398], [1.304, 6.102, 22.706], [2.998, 0.848, 20.784], [7.898, 4.221, 20.788], [5.168, 5.909, 18.643], [6.739, 7.937, 19.207], [9.041, 4.36, 24.472], [3.836, 9.6, 22.51], [1.303, 2.603, 22.705], [6.352, 7.821, 17.199], [2.696, 7.916, 20.915], [2.661, 4.372, 20.867], [10.469, 7.558, 20.325], [9.35, 2.553, 20.486], [6.5, 0.697, 16.974], [10.336, 9.602, 24.102], [3.835, 6.085, 20.35], [0.985, 7.85, 24.522], [0.979, 0.855, 24.524], [5.085, 2.603, 24.101], [5.54, 9.985, 19.197], [0.984, 4.351, 24.523], [5.113, 4.432, 20.662], [3.792, 7.854, 24.465], [3.929, 9.416, 20.441], [10.334, 2.603, 24.099], [4.639, 0.031, 17.292], [7.706, 6.13, 19.04], [0.938, 7.419, 18.299], [6.559, 9.601, 22.703], [9.082, 6.105, 22.514], [1.547, 1.228, 13.351], [9.843, 3.615, 16.451], [3.955, 7.186, 17.08], [10.188, 5.359, 14.03], [7.79, 9.664, 15.301], [8.51, 2.368, 18.658], [1.466, 0.629, 18.981], [0.275, 9.349, 18.589], [2.714, 5.256, 14.207], [1.188, 1.531, 16.99], [2.651, 6.515, 18.777], [6.897, 4.227, 17.208], [5.847, 2.816, 14.836], [10.154, 5.973, 18.216], [4.937, 4.147, 12.883], [0.484, 5.382, 11.488], [1.88, 9.77, 15.151]]}, "structure_after_r2SCAN": {"cell_angstrom": [10.5, 10.5, 30.0], "elements": "Si Si O O Si O O Si O Si Si Si O O O O Si Si O O O O Si O O O O O Si O Si O O O O O Si O Si O Si O O O O O O O O O Si O Si Si Si Si O Si O O O O O Si Si O O O O O O Si O O O O O O Hf O O O O O Hf O O Hf O Hf O O Hf O O O Hf Hf O Hf Hf O O Hf O O O O Hf Hf O Hf Hf Hf O O O O Hf O O O O O O O Hf O Hf Hf O O Hf O O O O Hf Hf Hf O Hf O O O Ba Tb O Ba O Tb O Ba O O O Ba O O Ba Ba", "tags": "10011110111001011101001010100101101010011100011111101000111000010011101011221221211222222111112112122221121222212121111222111111212221212121112211111111111111111", "positions_angstrom": [[9.067, 5.762, 13.934], [10.06, 7.42, 6.572], [2.42, 7.739, 7.71], [3.907, 8.095, 10.004], [10.443, 1.121, 13.192], [0.277, 3.275, 9.637], [6.536, 7.778, 11.118], [6.4, 3.985, 7.118], [6.279, 0.465, 11.148], [2.608, 1.828, 12.184], [2.984, 2.112, 16.68], [7.18, 6.887, 6.266], [9.618, 8.591, 7.624], [4.078, 1.178, 12.556], [2.889, 2.609, 8.635], [0.667, 9.571, 10.205], [9.528, 2.579, 10.52], [7.682, 4.839, 9.82], [6.654, 5.325, 6.176], [8.232, 6.253, 12.566], [2.307, 5.9, 5.915], [6.117, 7.909, 5.535], [4.986, 4.861, 11.482], [0.992, 3.598, 7.109], [4.002, 4.318, 10.28], [8.722, 7.001, 5.706], [9.233, 8.248, 11.298], [6.251, 1.048, 8.682], [8.091, 9.01, 7.989], [6.312, 5.058, 10.58], [3.432, 8.661, 8.561], [2.218, 1.081, 10.763], [1.268, 7.963, 12.242], [0.709, 1.144, 8.556], [8.605, 3.875, 10.726], [4.889, 4.062, 7.688], [8.05, 7.17, 11.256], [2.571, 5.163, 8.389], [4.986, 8.916, 6.16], [5.714, 7.412, 20.167], [1.612, 0.203, 9.561], [10.194, 10.065, 12.725], [0.806, 8.001, 5.668], [0.138, 6.085, 7.333], [6.625, 2.439, 6.537], [6.287, 0.235, 13.72], [8.561, 1.442, 9.908], [8.752, 6.893, 15.08], [10.095, 2.099, 11.925], [8.429, 6.279, 9.916], [4.908, 7.859, 11.288], [2.778, 10.134, 8.553], [0.168, 8.93, 11.64], [1.266, 2.675, 8.443], [3.678, 4.028, 8.755], [6.469, 0.862, 7.058], [4.417, 6.403, 11.853], [5.348, 0.139, 12.466], [4.251, 1.278, 16.035], [7.447, 4.266, 8.318], [7.717, 10.283, 7.001], [4.834, 8.659, 7.766], [3.55, 8.438, 5.474], [7.222, 0.516, 9.87], [1.484, 5.181, 7.163], [7.299, 7.582, 7.751], [2.358, 3.388, 12.208], [7.779, 9.542, 9.463], [9.616, 1.376, 14.502], [5.354, 0.035, 6.133], [4.646, 9.133, 12.268], [2.321, 7.546, 6.096], [2.344, 7.208, 16.08], [3.364, 2.149, 18.296], [4.362, 3.989, 24.143], [6.807, 7.484, 24.191], [8.351, 0.59, 20.558], [7.127, 5.732, 22.378], [8.244, 0.484, 22.658], [10.958, 0.418, 20.124], [4.406, 5.728, 22.182], [8.556, 7.528, 20.532], [4.739, 8.906, 15.628], [9.661, 9.231, 22.182], [8.244, 3.983, 22.664], [9.615, 7.484, 24.139], [4.361, 0.484, 24.134], [2.996, 7.481, 22.66], [6.802, 0.479, 24.183], [7.624, 0.586, 18.661], [2.632, 3.494, 15.998], [6.164, 2.012, 19.021], [10.052, 8.97, 20.004], [10.946, 3.785, 19.829], [9.609, 0.486, 24.135], [5.555, 5.596, 15.453], [7.347, 5.709, 16.237], [10.909, 5.731, 23.768], [8.63, 9.214, 18.571], [2.996, 3.983, 22.665], [5.66, 9.23, 23.762], [7.126, 2.234, 22.376], [1.881, 9.232, 22.38], [7.024, 4.02, 18.924], [3.677, 9.252, 18.187], [6.806, 3.979, 24.194], [8.263, 4.538, 14.64], [9.654, 2.237, 22.182], [5.658, 5.73, 23.77], [2.992, 0.484, 22.663], [4.405, 2.24, 22.184], [9.911, 5.497, 19.81], [8.247, 7.481, 22.664], [4.385, 2.444, 20.073], [1.876, 5.731, 22.373], [3.537, 0.467, 20.449], [8.444, 3.908, 20.441], [5.717, 5.571, 18.341], [7.265, 7.642, 18.929], [9.613, 3.989, 24.14], [4.408, 9.229, 22.178], [1.875, 2.232, 22.373], [6.788, 7.618, 16.959], [3.239, 7.549, 20.577], [3.189, 4.006, 20.523], [11.035, 7.159, 19.966], [9.907, 2.176, 20.161], [6.99, 0.385, 16.695], [10.908, 9.231, 23.769], [4.353, 5.722, 20.017], [1.557, 7.48, 24.19], [1.552, 0.484, 24.192], [5.658, 2.232, 23.769], [6.068, 9.658, 18.917], [1.556, 3.98, 24.19], [5.624, 4.072, 20.356], [4.365, 7.482, 24.132], [4.474, 9.048, 20.124], [10.906, 2.232, 23.767], [5.132, -0.292, 16.946], [8.223, 5.811, 18.547], [1.475, 7.043, 17.928], [7.132, 9.23, 22.37], [9.655, 5.734, 22.182], [1.589, 1.166, 13.326], [10.264, 3.262, 16.322], [4.521, 6.949, 16.808], [10.589, 5.384, 13.603], [8.146, 9.437, 14.97], [9.049, 1.99, 18.347], [2.012, 0.21, 18.637], [0.791, 8.95, 18.259], [2.971, 5.082, 14.226], [1.698, 1.097, 16.646], [3.174, 6.151, 18.431], [7.369, 3.814, 16.949], [6.333, 2.702, 14.721], [10.685, 5.608, 17.842], [5.098, 4.037, 12.794], [0.955, 5.484, 11.276], [2.428, 9.324, 14.567]]}, "notes_on_the_results": {"known_limit": "Where our DFT code holds a lanthanide's 4f shell in the core, it uses pslibrary's PAW files with an added f projector. That projector was set by agreement with VASP, so a repeat in VASP isn't wholly independent. "}, "run_times": ["melt and quench of 2 cells with the learned potential PET-MAD, 64 runs (161 atoms): 2,252 to 5,806 s each on 4 vCPUs (AMD EPYC, Intel Xeon).", "r²SCAN relaxation in our DFT code, 127 runs (161 atoms): 147 to 1,047 s each on 16 vCPUs (AMD EPYC, Intel Xeon).", "HSE06 single point in our DFT code, 4 runs (161 atoms): 501 to 868 s each on 16 vCPUs (AMD EPYC, Intel Xeon)."]}